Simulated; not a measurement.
{"formula": "Ba6Bi3O2", "space_group": "I4/mmm", "property": "electric field gradients and quadrupole couplings", "method": {"name": "r²SCAN+rVV10", "program": "dft", "known_error": "In our tests on 74 crystals, 83 quadrupole couplings of various elements lay typically 10% from the measured ones, and within 25% four times in five, though small ones can be far off."}, "notes": ["The gradients are for atoms at rest. Vzz is the tensor's principal value of largest size. A coupling is the size of eQVzz/h, for the isotope's tabulated quadrupole moment Q (Stone, IAEA, INDC(NDS)-0833, 2021, and for Bi arXiv:2503.19488). A site's number counts its element's sites in the structure's order. The gradients are calculated with harder PAW data than usual, which can change the gradients at elements other than Bi by about a tenth.", "Spin–orbit coupling is left out, which can move the gradients at and beside Bi. In our tests it moved some heavy elements' by next to nothing, and Bi's in Bi₂Se₃ by over half."], "caution": "Some of these results are doubtful; see the notes after them.", "structure": {"cell": {"a": 5.301, "c": 28.404}, "sites": [["Ba", "4e", 0, 0, 0.3052], ["Ba", "8g", 0, 0.5, 0.0857], ["Bi", "2a", 0, 0, 0], ["Bi", "4e", 0, 0, 0.1753], ["O", "4e", 0, 0, 0.3944]], "relaxed_in": "r²SCAN+rVV10", "starting_structure": "a calculated one from the Alexandria database"}, "values": {"sites": {"Ba1": {"Vzz_1e21_V_per_m2": -13.5, "asymmetry": 0.0, "isotope": "137Ba", "quadrupole_coupling_size_MHz": 77.1, "highest_NQR_line_MHz": 38.5}, "Ba2": {"Vzz_1e21_V_per_m2": -12.5, "asymmetry": 0.74, "isotope": "137Ba", "quadrupole_coupling_size_MHz": 71.6, "highest_NQR_line_MHz": 39.0}, "Bi1": {"Vzz_1e21_V_per_m2": 1.99, "asymmetry": 0.0, "Vzz_axis": "along c", "isotope": "209Bi", "quadrupole_coupling_size_MHz": 20.3, "highest_NQR_line_MHz": 3.38}, "Bi2": {"Vzz_1e21_V_per_m2": -5.08, "asymmetry": 0.0, "Vzz_axis": "along c (towards a neighbouring Ba)", "isotope": "209Bi", "quadrupole_coupling_size_MHz": 51.8, "highest_NQR_line_MHz": 8.64}, "O": {"Vzz_1e21_V_per_m2": -0.27, "asymmetry": 0.0, "isotope": "17O", "quadrupole_coupling_size_MHz": 0.164, "highest_NQR_line_MHz": 0.049}}}, "ground_state": {"method": "r²SCAN+rVV10", "program": "dft", "energy_above_hull_meV_per_atom": 64, "magnetic_order": "none"}, "notes_on_the_results": {"notes": ["At Bi1, a coarser mesh of k-points changes the gradient by 13%.", "By Löwdin's projections, Bi1's p orbital along the axis of Vzz holds 1.22 electrons, and the two across it 1.30 each on average; Bi2's p orbital along the axis of Vzz holds 1.29 electrons, and the two across it 1.28 each on average. These counts move charge from anions to cations, so they compare only between sites with like neighbours, and to about 0.03 electron. In our tests an imbalance of under 0.2 electron followed the gradient poorly.", "At Ba1, Ba2 and O, a coarser mesh of k-points may change the gradient by up to a quarter, or by 0.04 × 10²¹ V/m² where it is small.", "The remaining notes are on the crystal's structure and ground state.", "Spin–orbit coupling takes the ground state's density of states at the Fermi level from 0.54 to 0.36 per eV per atom. So large a change may come from a sharp peak, and is then unreliable."]}, "run_times": {"this_property": ["r²SCAN+rVV10 single point with electric field gradients, 2 runs (11 atoms, 800 eV cutoff): 33 s (256 k-points) and 54 s (576 k-points) on 16 vCPUs (AMD EPYC).", "r²SCAN+rVV10 single point (11 atoms, 256 k-points): 15 s on 16 vCPUs (AMD EPYC).", "Together these used 27 vCPU-minutes."]}}